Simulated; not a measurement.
{"formula": "S", "space_group": "P3_221", "property": "shifts of the vibrations at Γ with pressure", "method": {"name": "harmonic modes at Γ, from force constants by displacements in r²SCAN+rVV10, in cells with 2% less and more volume, with the shape and atoms relaxed", "program": "The DFT code, with our own scripts for the modes and their slopes", "known_error": "In our tests on 14 insulators without moments, half of 62 measured slopes, all under 10 cm⁻¹ per GPa, were met within 0.4, and nine in ten within 1.1."}, "notes": ["A Grüneisen parameter is −d ln ν/d ln V, and a slope is that times the frequency over the bulk modulus, both at zero pressure and 0 K.", "Under 50 cm⁻¹ neither a Grüneisen parameter nor a slope counts as a value, since a small error in the forces can change them much.", "In our tests, two codes' Grüneisen parameters differed by up to 0.15 for lines above 170 cm⁻¹, and mostly by up to 0.4 for those from 90 to 150, and none under 90 was compared. For a line near 90 cm⁻¹ that pressure softens fast, they were −5.9 and −4.4.", "Polar modes are taken at their transverse frequencies.", "The remaining notes are on the crystal's structure and ground state.", "Another structure of this formula, a measured one (COD 9011362) in space group Fddd, made of separate S₈ molecules, lies 22 meV per atom below the crystal.", "The gap in r²SCAN+rVV10 is typically 20 to 30% too narrow, by our tests."], "caution": "Some of these results are doubtful; see the notes after them.", "values": {"highest_mode_slope_cm-1_per_GPa": 3.1, "highest_mode_gruneisen_parameter": 0.08, "least_gruneisen_parameter_of_modes_from_50_cm-1": -0.13, "modes": [{"frequency_cm-1": 23, "symmetry": "A1", "allowed_in": "Raman", "gruneisen_parameter": null, "slope_cm-1_per_GPa": null}, {"frequency_cm-1": 41, "symmetry": "A2", "allowed_in": "infrared", "gruneisen_parameter": null, "slope_cm-1_per_GPa": null}, {"frequency_cm-1": 62, "symmetry": "A2", "allowed_in": "infrared", "gruneisen_parameter": 2.3, "slope_cm-1_per_GPa": 11.1}, {"frequency_cm-1": 72, "symmetry": "E", "allowed_in": "Raman and infrared", "gruneisen_parameter": 3.3, "slope_cm-1_per_GPa": 18.6}, {"frequency_cm-1": 72, "symmetry": "A1", "allowed_in": "Raman", "gruneisen_parameter": 2.8, "slope_cm-1_per_GPa": 15.6}, {"frequency_cm-1": 81, "symmetry": "E", "allowed_in": "Raman and infrared", "gruneisen_parameter": 2.9, "slope_cm-1_per_GPa": 18.0}, {"frequency_cm-1": 120, "symmetry": "A2", "allowed_in": "infrared", "gruneisen_parameter": 2.4, "slope_cm-1_per_GPa": 22.7}, {"frequency_cm-1": 224, "symmetry": "E", "allowed_in": "Raman and infrared", "gruneisen_parameter": 0.24, "slope_cm-1_per_GPa": 4.1}, {"frequency_cm-1": 233, "symmetry": "E", "allowed_in": "Raman and infrared", "gruneisen_parameter": 0.25, "slope_cm-1_per_GPa": 4.4}, {"frequency_cm-1": 247, "symmetry": "E", "allowed_in": "Raman and infrared", "gruneisen_parameter": 0.47, "slope_cm-1_per_GPa": 8.9}, {"frequency_cm-1": 418, "symmetry": "E", "allowed_in": "Raman and infrared", "gruneisen_parameter": -0.02, "slope_cm-1_per_GPa": -0.6, "kinetic_energy_and_motion": "stretches S–S"}, {"frequency_cm-1": 427, "symmetry": "E", "allowed_in": "Raman and infrared", "gruneisen_parameter": 0.15, "slope_cm-1_per_GPa": 4.8, "kinetic_energy_and_motion": "stretches S–S"}, {"frequency_cm-1": 430, "symmetry": "E", "allowed_in": "Raman and infrared", "gruneisen_parameter": 0.14, "slope_cm-1_per_GPa": 4.7, "kinetic_energy_and_motion": "stretches S–S"}, {"frequency_cm-1": 482, "symmetry": "A1", "allowed_in": "Raman", "gruneisen_parameter": -0.13, "slope_cm-1_per_GPa": -5.0, "kinetic_energy_and_motion": "stretches S–S"}, {"frequency_cm-1": 501, "symmetry": "A2", "allowed_in": "infrared", "gruneisen_parameter": 0.03, "slope_cm-1_per_GPa": 1.1, "kinetic_energy_and_motion": "stretches S–S"}, {"frequency_cm-1": 505, "symmetry": "A1", "allowed_in": "Raman", "gruneisen_parameter": 0.08, "slope_cm-1_per_GPa": 3.1, "kinetic_energy_and_motion": "stretches S–S"}], "bulk_modulus_GPa": 13, "percent_change_of_axes_for_1_percent_of_volume": {"a": 0.48, "c": 0.05}}, "measured": ["Measured on S (Fddd): bulk modulus 7.61 GPa (298 K).", "Measured on S (orthorhombic, Fddd): bulk modulus 7.7 GPa."], "structure": {"cell": {"a": 7.526, "c": 4.368}, "sites": [["S", "3a", 0.1132, 0, "2/3"], ["S", "6c", 0.234, 0.6888, 0.0953]], "relaxed_in": "r²SCAN+rVV10", "starting_structure": "a calculated one from the Materials Project"}, "ground_state": {"method": "r²SCAN+rVV10", "program": "dft", "energy_above_hull_meV_per_atom": 22, "magnetic_order": "none"}, "notes_on_the_results": {"notes": ["In its harmonic spectrum, by frozen waves, a mode at Γ or on the zone's boundary is too soft, beside the calculation's noise, to be sure of its frequency or that it's real."]}, "run_times": {"this_property": ["r²SCAN+rVV10 relaxation in a fixed cell, 5 runs (9 atoms, 243 k-points): from 5 s (1 step) to 9 s (4 steps) on 16 vCPUs (AMD EPYC), summing to 37 s.", "r²SCAN+rVV10 finite-difference Γ-point phonons with their ground state, 3 runs (9 atoms, 72 k-points): 15 to 48 s each on 16 vCPUs, summing to 96 s.", "Together these used 35 vCPU-minutes."]}}